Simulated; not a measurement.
{"formula": "Ga2Te2Se", "space_group": "Cc", "property": "orbital make-up of the electronic states", "method": {"name": "r²SCAN+rVV10, with Löwdin's projections of the states", "program": "our DFT code", "known_error": "In our tests on 61 crystals, our DFT code and VASP agreed within 0.05 eV on a centre and 1 point on a share nine times in ten, but another choice of orbitals often changes a share by 10 to 60% of itself, and typically moves a centre by 0.1 eV, or by 0.3 for an early metal's d and 0.7 for a metal's p."}, "notes": ["Our DFT code projects the states on free atoms' orbitals, made orthogonal by Löwdin's method, and our own script averages over energy, so counts and shares are approximate.", "A shell's centre is the mean energy of the middle 80% of its filled states, over all its element's atoms, and its marks are the means around their 10% and 90% points. Its count includes its share of the bonds, so a formally empty shell has one too.", "Energies are from the valence-band top, and states are counted down to −17 eV. A shell may have gaps between its marks, so its centre is a mean and needn't be a level. Weight in a distant band can pull a mark far out, and the centre too.", "The shares of the highest filled and the lowest empty state are means over any states that are degenerate with them. Those within 0.3 eV can differ, since a flatter band nearby can outweigh that state.", "The rest of the states lies in shells that aren't named, such as most elements' outer s, or in no orbital, as between the atoms.", "These states are calculated without spin–orbit coupling, which would split Se 4p and Te 5p.", "The remaining notes are on the crystal's structure and ground state.", "Without spin–orbit coupling, a narrow gap in r²SCAN+rVV10 of a compound of Sb, Te, Hg or Tl can be too wide as well as too narrow."], "structure": {"cell": {"a": 12.217, "b": 7.265, "c": 7.649, "beta": 120.12}, "sites": [["Ga", "4a", 0, 0.0576, 0], ["Ga", "4a", 0.1741, 0.4068, 0.5036], ["Te", "4a", 0.0266, 0.4117, 0.1082], ["Te", "4a", 0.2167, 0.0955, 0.6778], ["Se", "4a", 0.3695, 0.4128, 0.1265]], "relaxed_in": "r²SCAN+rVV10", "starting_structure": "a calculated one from the Open Quantum Materials Database"}, "values": {"filled_shells": {"Ga 4s": {"electrons_per_atom": 1.1, "centre_eV": -7.41, "lower_mark_eV": -12.7, "upper_mark_eV": -4.3}, "Ga 4p": {"electrons_per_atom": 1.8, "centre_eV": null, "lower_mark_eV": null, "upper_mark_eV": -1.9}, "Te 5s": {"electrons_per_atom": 1.7, "centre_eV": -11.05, "lower_mark_eV": -12.2, "upper_mark_eV": -5.9}, "Te 5p": {"electrons_per_atom": 4.2, "centre_eV": -2.58, "lower_mark_eV": -5.8, "upper_mark_eV": -0.7}, "Se 4p": {"electrons_per_atom": 4.4, "centre_eV": -3.62, "lower_mark_eV": -6.7, "upper_mark_eV": -1.7}}, "shares_within_0.3_eV_of_the_valence_band_top_percent": {"Te 5p": 87, "Se 4p": 5, "Ga 4p": 4, "Ga 4s": 1, "Te 5s": 1, "the rest": 2}, "shares_within_0.3_eV_of_the_conduction_band_bottom_percent": {"Ga 4s": 33, "Te 5p": 26, "Ga 4p": 18, "Se 4p": 11, "Te 5s": 3, "the rest": 10}, "shares_of_the_highest_filled_state_percent": {"Te 5p": 88, "Se 4p": 6, "Ga 4p": 2, "Ga 4s": 1, "Te 5s": 1, "the rest": 2}, "shares_of_the_lowest_empty_state_percent": {"Ga 4s": 43, "Te 5p": 20, "Se 4p": 13, "Ga 4p": 8, "Te 5s": 7, "the rest": 9}}, "ground_state": {"method": "r²SCAN+rVV10", "program": "our DFT code", "energy_above_hull_meV_per_atom": 30, "magnetic_order": "none"}, "notes_on_the_results": {"notes": ["Part of Ga 4p lies far down, among the s bands, which pull its lower mark down to −12.6 eV, and can pull its centre too, which comes out at −5.29 eV, so neither is given as a value.", "The remaining notes are on the crystal's structure and ground state.", "Another structure of this formula, one from OQMD in space group Cc too but with its atoms arranged differently, lies 15 meV per atom below the crystal."]}, "run_times": {"this_property": ["Our DFT code, r²SCAN+rVV10 single point with density of states (10 atoms, 100 k-points, 900-point k-mesh for the density of states): 71 s on 16 vCPUs (AMD EPYC)."]}}